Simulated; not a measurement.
{"formula": "La2Au4SnBi", "space_group": "P-3m1", "property": "relaxed structure and formation energy", "method": {"name": "r²SCAN", "program": "dft", "known_error": "On alloys and other crystals with few anions or none in our tests, it missed measured formation enthalpies by 0.05 eV per atom and volumes by 1.5% on average. Its competing phases and elements may have used any of our builds. Put on one zero, their energies agreed within 0.13 meV per atom in nine of ten, but about one magnetic run in fifty ended in another state."}, "notes": ["A learned potential took the relaxation's first steps, and DFT finished it. No distortion of lower symmetry was looked for, except any that an order of spins or orbitals brings, so the crystal may be unstable against one.", "The values with spin–orbit coupling rest on a further run, with no atom moved. All the others leave it out.", "The hull is built from a list of measured and predicted phases of these elements, in the same method. Most of those were relaxed by a learned potential and then loosely by DFT, which in a few left the potential's cell as it was.", "In our tests the cohesive energies of 22 transition metals missed by 0.4 eV per atom on average, and a compound carries its elements' errors in proportion.", "Without spin–orbit coupling, which lowers free atoms of Tl, Pb, Bi and Po, the cohesive energy is too high.", "The states at the Fermi level are averaged over about 0.1 eV.", "A label such as Au1 counts that element's sites, in the structure's order.", "Our list of phases has no other structure of this formula, so none was compared.", "r²SCAN puts grey tin, the reference for Sn, about 0.1 eV per atom too far below white tin, the metal (against the real difference in Mehl et al., arXiv:2010.07168). So a metal's formation energy can be about 0.1 eV too high for each Sn atom, as our fit to measured intermetallics also finds, with a wide scatter. That changes its energy above the hull only where elemental Sn is a competing phase."], "structure": {"cell": {"a": 4.846, "c": 9.748}, "sites": [["La", "2d", "1/3", "2/3", 0.2497], ["Au", "2d", "1/3", "2/3", 0.614], ["Au", "2d", "1/3", "2/3", 0.9085], ["Sn", "1a", 0, 0, 0], ["Bi", "1b", 0, 0, 0.5]], "relaxed_in": "r²SCAN", "before_relaxation": {"source": "a calculated one from the Open Quantum Materials Database", "space_group": "P-3m1", "cell": {"a": 4.907, "c": 9.652}, "sites": [["La", "2d", "1/3", "2/3", 0.2505], ["Au", "2d", "1/3", "2/3", 0.6115], ["Au", "2d", "1/3", "2/3", 0.9085], ["Sn", "1a", 0, 0, 0], ["Bi", "1b", 0, 0, 0.5]]}}, "values": {"formation_energy_eV_per_atom": -0.785, "energy_above_hull_meV_per_atom": 14, "cohesive_energy_eV_per_atom": 4.17, "band_gap_eV": 0.0, "states_at_fermi_level_per_eV_per_atom": 0.38, "unenhanced_sommerfeld_coefficient_mJ_per_K2_per_mol_of_atoms": 0.9, "density_g_per_cm3": 11.67, "volume_Å3_per_atom": 24.78, "magnetic_order": "none", "formation_energy_with_spin_orbit_eV_per_atom": -0.78, "band_gap_with_spin_orbit_eV": 0.0, "states_at_fermi_level_with_spin_orbit_per_eV_per_atom": 0.38, "dimensions_of_bonding": 3, "is_polar": false, "nearest_neighbours_Å": {"Au–Au": 2.87, "Au–Sn": 2.94, "Au–Bi": 3.01, "La–Au": 3.1}, "neighbours": {"La": "8 Au at 3.10 to 3.55 Å, 3 Sn at 3.71 Å and 3 Bi at 3.71 Å", "Au1": "4 Au (1 at 2.87 and 3 at 3.57 Å), 3 Bi at 3.01 Å and 4 La (3 at 3.10 and 1 at 3.55 Å)", "Au2": "4 Au (1 at 2.87 and 3 at 3.32 Å), 3 Sn at 2.94 Å and 4 La (3 at 3.19 and 1 at 3.33 Å)", "Sn": "6 Au at 2.94 Å and 6 La at 3.71 Å", "Bi": "6 Au at 3.01 Å and 6 La at 3.71 Å"}, "lowest_mixture_of_other_formulas": [{"formula": "La14Au51", "space_group": "P-6", "share_of_atoms": 0.358, "formation_energy_eV_per_atom": -0.712, "structure_is_from": "the Materials Project"}, {"formula": "La3Au3Bi4", "space_group": "I-43d", "share_of_atoms": 0.312, "formation_energy_eV_per_atom": -0.942, "structure_is_from": "the Materials Project"}, {"formula": "LaAu2Sn2", "space_group": "P2_1/m", "share_of_atoms": 0.23, "formation_energy_eV_per_atom": -0.669, "structure_is_from": "our own calculations"}, {"formula": "LaAuSn", "space_group": "P6_3mc", "share_of_atoms": 0.099, "formation_energy_eV_per_atom": -0.956, "structure_is_from": "the Materials Project"}], "energy_above_that_mixture_meV_per_atom": 14}, "notes_on_the_results": {"notes": ["The formation energy is relative to double hcp La, fcc Au, grey Sn and rhombohedral Bi.", "No lower state came from starting with parallel spins."]}, "run_times": {"relaxation_and_ground_state": ["The learned potential PET-MAD, first guess at the structure, which DFT may not use (8 atoms): 13 s on 4 vCPUs (AMD EPYC).", "r²SCAN single point, 5 runs (8 atoms): from 10 s (243 k-points, light settings) to 18 s (500 k-points) on 4 vCPUs (AMD EPYC), summing to 73 s.", "r²SCAN relaxation (8 atoms, 243 k-points, 4 steps): 9 s on 16 vCPUs (AMD EPYC).", "r²SCAN single point with band energies (8 atoms, 243 k-points, bands at 139 k-points): 10 s on 16 vCPUs (AMD EPYC).", "r²SCAN single point with density of states (8 atoms, 108 k-points, 864-point k-mesh for the density of states): 27 s on 4 vCPUs (AMD EPYC).", "r²SCAN+SOC single point with density of states (8 atoms, 108 k-points, 864-point k-mesh for the density of states): 23 s on 16 vCPUs (AMD EPYC).", "Together these used 19 vCPU-minutes."]}}